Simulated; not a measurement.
{"formula": "SrAg2SiSe2S2", "space_group": "C2", "property": "dielectric response", "method": {"name": "r²SCAN perturbation theory, at 0 K", "program": "dft", "known_error": "In our tests against measurements, in r²SCAN, electronic permittivities over 5, in transition metals' compounds, were typically 16% too high (12 crystals), and static ones under 20 in those compounds were 13% off (10, mostly measured at room temperature)."}, "notes": ["In our tests on crystals that have gaps under 1.5 eV and no Pb or Bi, the electronic permittivity was up to 40% off.", "The indices and the reflectance, at normal incidence, hold well below the gap and above the vibrations, and the polarisability is by Clausius and Mossotti's relation. A single permittivity is a mean over directions, and the single index and the reflectance follow from the mean electronic permittivity. The principal indices are listed lowest first, and the birefringence is their spread.", "Tensors have x along a and y in the plane of a and b, and a Born tensor is that of the atom at its site's listed position, with a row for each direction of the field.", "The listed frequencies are harmonic, at Γ and transverse, with each degenerate set given once. Stability away from Γ wasn't calculated.", "The static permittivity is for a cell that keeps its shape, so it leaves out any part from a piezoelectric strain.", "The remaining notes are on the crystal's structure and ground state.", "r²SCAN puts Cu's and Ag's filled d levels too high, so such a compound's gap is typically 0.6 to 1.1 eV too narrow, and can close."], "caution": "Some of these results are doubtful; see the notes after them.", "structure": {"cell": {"a": 10.352, "b": 6.9, "c": 7.039, "beta": 131.32}, "sites": [["Ag", "4c", 0.1958, 0, 0.6815], ["Sr", "2a", 0, 1.0045, 0], ["Si", "2b", 0, 0.4922, 0.5], ["Se", "4c", 0.1583, 0.6876, 0.849], ["S", "4c", 0.1621, 0.3183, 0.4833]], "relaxed_in": "r²SCAN", "starting_structure": "a calculated one from the Open Quantum Materials Database"}, "values": {"static_permittivity": 13.5, "electronic_permittivity": 6.16, "ionic_permittivity": 7.3, "refractive_index": 2.48, "principal_refractive_indices": [2.343, 2.51, 2.589], "birefringence": 0.246, "reflectance_below_the_gap": 0.181, "electronic_polarisability_Å3_per_formula_unit": 28.5, "static_permittivity_tensor": [[11.2, 0, -2.4], [0, 12.7, 0], [-2.4, 0, 16.5]], "electronic_permittivity_tensor": [[5.7, 0, -0.35], [0, 6.7, 0], [-0.35, 0, 6.09]], "born_charges_e": [{"site": "Ag", "mean": 1.1, "tensor": [[0.94, -0.1, -0.33], [0.03, 1.34, 0.11], [-0.35, 0.17, 1.02]]}, {"site": "Sr", "mean": 2.7, "tensor": [[2.94, 0, 0.11], [0, 2.38, 0], [0.12, 0, 2.78]]}, {"site": "Si", "mean": 2.77, "tensor": [[2.72, 0, 0.26], [0, 2.95, 0], [0.24, 0, 2.63]]}, {"site": "Se", "mean": -1.84, "tensor": [[-1.44, 0.26, 0.03], [0.29, -1.93, -0.48], [0.07, -0.25, -2.14]]}, {"site": "S", "mean": -2.0, "tensor": [[-2.33, 0.39, 0.11], [0.65, -2.07, -0.28], [0.1, -0.15, -1.59]]}], "infrared_active_frequencies_cm-1": [46, 49, 50, 53, 61, 75, 92, 104, 124, 140, 141, 165, 167, 170, 202, 259, 269, 302, 405, 473, 508], "permittivity_that_each_adds": [0.14, 0.06, 0.62, 0.13, 0.53, 2.76, 0.13, 0.83, 0.95, 0.09, 0.05, 0.01, 0.06, 0.03, 0.14, 0.09, 0.07, 0.04, 0.2, 0.21, 0.18], "other_optical_frequencies_cm-1": [], "highest_polar_longitudinal_frequency_cm-1": 532}, "ground_state": {"method": "r²SCAN", "program": "dft", "energy_above_hull_meV_per_atom": 22, "magnetic_order": "none"}, "notes_on_the_results": {"notes": ["The k-mesh may be coarse for the vibrations. It wasn't refined further, since a small error in their forces would change the static permittivity by under 4%.", "The least direct gap is only 1.27 eV in r²SCAN, whose gaps are usually too narrow, so the electronic permittivity and the figures that grow with it may be too large. In our tests r²SCAN's ε∞ was 7% above measurement in GaAs, but 29% in Cu₂O, whose band edge has d states.", "Of the 7.30 that the ions add to the mean permittivity, 2.76 comes from the vibration at 75 cm⁻¹ (kinetic energy 53% Sr, 21% Se and 16% Ag), 0.95 from that at 124 cm⁻¹ (66% Sr and 24% Se) and 0.83 from that at 104 cm⁻¹ (49% Se, 28% Sr and 19% S). The lowest vibration that adds 0.1 or more is at 46 cm⁻¹ (50% Ag, 28% Se and 19% Sr), and adds 0.14. The polar vibrations' mean frequency, weighted by what each adds and taken over inverse squares, is 78 cm⁻¹.", "The lowest optical vibration's kinetic energy is 50% Ag, 28% Se and 19% Sr, and the highest one's 62% Si and 38% S."]}, "run_times": {"this_property": ["r²SCAN DFPT Γ-point phonons, permittivity and Born charges with their ground state (8 atoms, 5×5×5 k-mesh, further k-points of its own for the field's response): 58 s on 16 vCPUs (AMD EPYC)."]}}